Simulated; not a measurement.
{"formula": "LiErO2", "space_group": "P2_1/c", "property": "Seebeck coefficient against doping and temperature", "of": {"carriers": "electrons"}, "method": {"name": "Boltzmann equation at a constant relaxation time, on HSE06's bands without spin–orbit coupling, as our own script fitted them to its levels and r²SCAN's", "program": "Our DFT code and BoltzTraP2 26.3.1", "known_error": "In our only tests with gaps over 1 eV in r²SCAN, on three oxides and TiCoSb, whose gaps reach 2.2 eV, it fell short of all 14 measured coefficients, typically by a third. Those tests were with spin–orbit coupling."}, "notes": ["BoltzTraP2 interpolated the bands from 543 k-points that symmetry leaves distinct, and misses further points near the edges by about 3 meV.", "Each mass is that of one parabolic band with as many electrons and the same conductivity or Seebeck coefficient.", "The values without an axis are for grains of all orientations side by side. In so low a symmetry the axes are the conductivity's principal ones, which are found anew at each doping and temperature.", "While one sign of carrier conducts, the coefficient depends on how the relaxation time changes with energy, and not on its length. The second set of values has scattering in proportion to the density of states, which in doped crystals missed measurements by more, nearly always falling short, and sometimes had the wrong sign.", "The highest power factor is sought among the dopings of 10¹⁷ to 10²¹ per cm³ that give the coefficient the carriers' own sign, and leave the Fermi level within 0.5 eV of the gap.", "Doping only moves the Fermi level in the static crystal's bands, which is crude at 10²¹ per cm³. Phonon drag and polarons are left out, and whether the crystal can be so doped or so heated isn't calculated.", "The remaining notes are on the crystal's structure and ground state.", "A real form can lie above another if it is made at high pressure or temperature. DFT can also misrank two forms, as r²SCAN puts rutile above anatase, and hcp Co above bcc.", "Er is calculated as trivalent, with its 4f electrons held in the core, so their moment and levels are left out. Its PAW file is pslibrary's, regenerated with an added f projector that was set by agreement with VASP.", "The gap in r²SCAN is usually too narrow, but the 4f levels that are left out, above all Pr's and Tb's, can really lie inside a wide gap, and make the real one narrower still."], "caution": "Some of these results are doubtful; see the notes after them.", "values": {"net_doping_per_cm3": [1e+18, 1e+19, 1e+20, 1e+21], "seebeck_coefficient_microvolt_per_K": {"300 K": [-393, -204, -64, null], "600 K": [-484, -288, -117, null], "900 K": [-537, -341, -158, null]}, "seebeck_coefficient_with_scattering_by_density_of_states_microvolt_per_K": {"300 K": [-344, -161, -40, null], "600 K": [-434, -241, -80, null], "900 K": [-486, -290, -114, null]}, "seebeck_coefficient_by_axis_microvolt_per_K": {"best conducting": {"300 K": [-393, -204, -64, null], "600 K": [-484, -289, -117, null], "900 K": [-537, -341, -159, null]}, "second": {"300 K": [-393, -203, -64, null], "600 K": [-483, -288, -117, null], "900 K": [-537, -340, -158, null]}, "third": {"300 K": [-393, -204, -64, null], "600 K": [-484, -288, -117, null], "900 K": [-537, -341, -159, null]}}, "conductivity_over_relaxation_time_1e18_per_ohm_m_s": {"300 K": [0.061, 0.61, 5.8, null], "600 K": [0.059, 0.59, 5.7, null], "900 K": [0.057, 0.57, 5.5, null]}, "conductivity_over_relaxation_time_by_axis_1e18_per_ohm_m_s": {"best conducting": {"300 K": [0.076, 0.75, 7.2, null], "600 K": [0.073, 0.73, 7.0, null], "900 K": [0.071, 0.71, 6.8, null]}, "second": {"300 K": [0.055, 0.54, 5.2, null], "600 K": [0.053, 0.53, 5.1, null], "900 K": [0.051, 0.51, 4.9, null]}, "third": {"300 K": [0.053, 0.53, 5.0, null], "600 K": [0.051, 0.51, 4.9, null], "900 K": [0.05, 0.49, 4.8, null]}}, "fermi_level_above_the_conduction_band_bottom_eV": {"300 K": [-0.05, 0.02, 0.16, null], "600 K": [-0.16, -0.04, 0.15, null], "900 K": [-0.29, -0.11, 0.12, null]}, "conductivity_mass_in_electron_masses": {"300 K": [0.46, 0.46, 0.49, null], "600 K": [0.48, 0.48, 0.5, null], "900 K": [0.49, 0.49, 0.51, null]}, "seebeck_mass_in_electron_masses": {"300 K": [0.46, 0.46, 0.47, null], "600 K": [0.46, 0.46, 0.47, null], "900 K": [0.47, 0.47, 0.47, null]}, "highest_power_factor_over_relaxation_time_1e10_W_per_m_K2_s": {"300 K": 2.8, "600 K": 7.8, "900 K": 14}, "doping_at_that_power_factor_per_cm3": {"300 K": 3e+19, "600 K": 8e+19, "900 K": 1e+20}, "seebeck_coefficient_at_that_power_factor_microvolt_per_K": {"300 K": -130, "600 K": -134, "900 K": -138}, "gap_of_these_bands_eV": 5.8}, "structure": {"cell": {"a": 6.078, "b": 6.09, "c": 6.158, "beta": 119.01}, "sites": [["Li", "4e", 0.2115, 0.1543, 0.4395], ["Er", "4e", 0.2653, 0.6302, 0.5198], ["O", "4e", 0.0453, 0.6091, 0.7361], ["O", "4e", 0.4906, 0.1692, 0.1596]], "relaxed_in": "r²SCAN", "starting_structure": "a measured one from the Crystallography Open Database"}, "ground_state": {"method": "r²SCAN", "program": "our DFT code", "energy_above_hull_meV_per_atom": 13, "magnetic_order_without_4f_moments": "none"}, "notes_on_the_results": {"notes": ["The bands are r²SCAN's, corrected by a fit to HSE06's own levels at 58 k-points. Near the edges the fit misses a point that is left out of it by about 3 meV, on average.", "The bands have a gap of 5.80 eV, against a gap of 4.85 eV in r²SCAN. The 4f electrons of Er are held in the core. That leaves out their moments, which would scatter the carriers, and their levels, which may lie in the gap and trap them.", "Within 0.3 eV of their bottom, the conduction bands have minima at Γ (one valley).", "These bands leave out spin–orbit coupling, which our DFT code can't give with the PAW files that we made to hold 4f in the core. It would change the coefficient wherever it splits or moves a band's edge. In VASP's r²SCAN, the bands have a gap of 4.83 eV with it, and a gap of 4.86 eV without.", "A null Seebeck coefficient at one doping is where the Fermi level would lie over 0.5 eV beyond the gap, which wasn't calculated.", "The remaining notes are on the crystal's structure and ground state.", "The crystal lies 13 meV per atom above another structure of this formula, one built by analogy with a form of LiDyO₂, in space group Pnma."]}, "run_times": {"this_property": ["Our DFT code, r²SCAN single point with band energies, 5 runs (16 atoms, 48 k-points): from 5 s (bands at 64 k-points) to 9 s (bands at 133 k-points) on 16 vCPUs (AMD EPYC), summing to 34 s.", "Our DFT code, r²SCAN single point with band energies, 3 runs (16 atoms, 48 k-points): from 9 s (bands at 4 k-points) to 15 s (bands at 10 k-points) on 4 vCPUs (Intel Xeon), summing to 34 s.", "Gaussian-process model of a hybrid's correction to the bands, 3 runs: 5 to 8 s each on 4 vCPUs (Intel Xeon), summing to 20 s.", "Our DFT code, HSE06 single point with band energies, 2 runs (16 atoms, 3×3×3 k-mesh, light settings): 2.5 min (bands at 28 k-points) and 2.9 min (bands at 20 k-points) on 16 vCPUs.", "BoltzTraP2, band interpolation and Boltzmann transport (16 atoms, 11 bands, 543 irreducible k-points): 8 s on 4 vCPUs (Intel Xeon).", "BoltzTraP2, band interpolation and search for valleys (16 atoms, 11 bands, 543 irreducible k-points): 4 s on 4 vCPUs (Intel Xeon).", "Together these used 1.7 vCPU-hours."]}}